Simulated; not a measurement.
{"formula": "Na2CaTeS4", "space_group": "Imma", "property": "effective masses", "method": {"name": "r²SCAN without spin–orbit coupling or phonons, as the bare bands' conductivity masses, averaged over each edge's carriers at 300 K", "program": "The DFT code and BoltzTraP2 26.3.1", "known_error": "In our tests against HSE06 with spin–orbit coupling, r²SCAN's mean masses were 8% off for the electrons of 12 semiconductors and 13% off for the holes of nine, which were mostly too light."}, "notes": ["A carrier's mass is the harmonic mean over directions.", "The distance to the next band is the least at one k-point, among the states within 0.1 eV of the edge.", "Spin–orbit coupling on its heavy atoms can change the masses markedly.", "Coordinates of k are in the reciprocal axes of the conventional cell."], "caution": "The crystal's structure or ground state is in some doubt; see the notes after the results.", "structure": {"cell": {"a": 7.877, "b": 8.118, "c": 11.294}, "sites": [["Na", "4a", 0, 0, 0], ["Na", "4c", 0.25, 0.25, 0.25], ["Ca", "4b", 0, 0, 0.5], ["Te", "4d", 0.25, 0.25, 0.75], ["S", "8h", 0, 0.02, 0.7497], ["S", "8i", 0.2456, 0.25, 0.5141]], "relaxed_in": "r²SCAN", "starting_structure": "a calculated one from the Alexandria database"}, "values": {"electron_mass_mₑ": 0.34, "electron_masses_by_direction_mₑ": {"along a": 0.17, "along c": 0.66, "along b": 0.68}, "electron_density_of_states_mass_mₑ": 0.64, "effective_density_of_conduction_states_at_300_K_per_cm3": 1.3e+19, "conduction_bottom_at": "zone-boundary point k = (0, 0.5, 0.5)", "distance_to_the_next_conduction_band_eV": 1.05, "hole_mass_mₑ": 0.76, "hole_masses_by_direction_mₑ": {"along c": 0.41, "along b": 0.96, "along a": 2.2}, "hole_density_of_states_mass_mₑ": 0.89, "effective_density_of_valence_states_at_300_K_per_cm3": 2.1e+19, "valence_top_at": "zone-boundary point k = (0, 0, 1)", "distance_to_the_next_valence_band_eV": 0.15}, "ground_state": {"method": "r²SCAN", "program": "dft", "energy_above_hull_meV_per_atom": 82, "magnetic_order": "none"}, "notes_on_the_results": {"notes": ["The remaining notes are on the crystal's structure and ground state.", "Without spin–orbit coupling, a narrow gap in r²SCAN of a compound of Sb, Te, Hg or Tl can be too wide as well as too narrow."]}, "run_times": {"this_property": ["r²SCAN single point with band energies, 6 runs (16 atoms, 4×4×4 k-mesh): from 14 s (bands at 254 k-points) to 27 s (bands at 320 k-points) on 16 vCPUs (Intel Xeon), summing to 1.7 min.", "BoltzTraP2, band interpolation and Boltzmann transport (16 atoms, 4 bands, 688 irreducible k-points): 13 s on 4 vCPUs (Intel Xeon).", "Together these used 29 vCPU-minutes."]}}